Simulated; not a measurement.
{"formula": "Cd2SiO4", "space_group": "Fddd", "property": "relaxed structure and ground state", "method": {"name": "LDA", "program": "dft", "in_general": "The crystal is relaxed with density functional theory in a plane-wave PAW code, using LDA, the local density approximation, with spin. DFT starts from a learned potential's guess (PET-MAD or PET-OMat) where that lies near the starting structure, and from the starting structure too where the guess goes far. A few collinear magnetic orders are tried wherever a moment survives, and the relaxation keeps the starting symmetry unless such an order lowers it. All this is at 0 K, for perfectly ordered crystals, without zero-point energy, spin–orbit coupling, a Hubbard U or long-range dispersion forces.", "caveats": ["Its PAW files were made for PBE, and in tests two programs' LDA formation energies typically differed by 0.01 eV per atom, and by 0.02 in oxides."]}, "values": {"volume_Å3_per_atom": 12.0, "density_g_per_cm3": 6.26, "formation_energy_eV_per_atom": -2.105, "band_gap_eV": 1.72, "least_direct_gap_eV": 1.83, "magnetic_order": "none"}, "structure": {"origin_choice": 2, "cell": {"a": 5.93, "b": 9.684, "c": 11.702}, "sites": [["Cd", "16f", 0.125, 0.4409, 0.125], ["Si", "8a", 0.125, 0.125, 0.125], ["O", "32h", 0.0313, 0.2691, 0.4496]], "relaxed_in": "LDA", "starting_structure": "a calculated one from the Materials Project", "before_relaxation": {"space_group": "Fddd", "origin_choice": 2, "cell": {"a": 6.018, "b": 9.836, "c": 11.923}, "sites": [["Cd", "16f", 0.125, 0.4408, 0.125], ["Si", "8a", 0.125, 0.125, 0.125], ["O", "32h", 0.0307, 0.2712, 0.4487]]}}, "notes_on_the_results": {"notes": ["Relaxed Cd₂SiO₄: space group Fddd, 14 atoms in the primitive cell, 12.00 Å³ per atom, 6.26 g/cm³", "Neighbours: Cd has 6 O (2 at 2.16, 2 at 2.34 and 2 at 2.40 Å) [distorted CdO₆ trigonal prism]. Si has 4 O at 1.64 Å [SiO₄ tetrahedron, angles 102 to 115°]. O has 1 Si at 1.64 Å and 3 Cd (1 at 2.16, 1 at 2.34 and 1 at 2.40 Å). The shortest Cd–Si distance is 3.06 Å and Cd–Cd 3.23 Å.", "Formation energy: −2.105 eV per atom, from hcp Cd (space group P6_3/mmc), Si (space group Fd-3m) and O₂ molecules.", "Magnetism: no moments survive from a start with parallel spins.", "Band gap (LDA): 1.72 eV, indirect, from a point near k = (0, 0, 0.67) to Γ. The least direct gap is 1.83 eV, at Γ. Here k is in the reciprocal axes of the conventional cell."]}, "run_times": {"this_calculation": ["LDA single point, 2 runs (14 atoms): 7 s (63 k-points, spin-polarised) and 8 s (240 k-points) on 4 vCPUs (Intel Xeon).", "LDA relaxation (14 atoms, 63 k-points, 6 steps): 8 s on 4 vCPUs (Intel Xeon).", "LDA single point with band energies, 2 runs (14 atoms, 63 k-points): 7 s (bands at 21 k-points) and 11 s (bands at 72 k-points) on 4 vCPUs (Intel Xeon).", "Together these used 2.7 vCPU-minutes."]}}